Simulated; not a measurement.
{"formula": "Nb2CoB2", "space_group": "Immm", "property": "electric field gradients and quadrupole couplings", "method": {"name": "r²SCAN", "program": "our DFT code", "known_error": "In our tests on 74 crystals, none a known magnet or with a U, 83 quadrupole couplings lay typically 10% from the measured ones, but small ones can be far off, and in four salts with nearly degenerate d orbitals Fe's Mössbauer splittings were mostly 1.6 to 3 times too large."}, "notes": ["The gradients are for atoms at rest. Vzz is the tensor's principal value of largest size. A coupling is the size of eQVzz/h, for the isotope's tabulated quadrupole moment Q (Stone, IAEA, INDC(NDS)-0833, 2021).", "The gradients are those of the magnetic state, whose order, uneven filling of the orbitals or slight distortion can give a site a gradient or an asymmetry that the structure's symmetry forbids. Where it makes a site's atoms differ, the largest is given. An NQR line leaves out the hyperfine field of that order, which would split it.", "The remaining notes are on the crystal's structure and ground state.", "r²SCAN puts the magnetic metals Cr, Fe and Co too low in energy beside many of their compounds, so one that has been made can seem unstable, most of all where that element is among its competing phases.", "r²SCAN can give a metal moments that are too large, or that the real one lacks, and can choose the wrong order."], "caution": "Some of these results are doubtful; see the notes after them.", "structure": {"cell": {"a": 3.249, "b": 4.669, "c": 7.296}, "sites": [["Nb", "4i", 0, 0, 0.2923], ["Co", "2b", 0, 0.5, 0.5], ["B", "4g", 0, 0.2997, 0]], "relaxed_in": "r²SCAN", "starting_structure": "a calculated one, made by putting other elements into a structure from the Materials Project or the Crystallography Open Database and relaxing it with the learned potential PET-OMat"}, "values": {"sites": {"Nb": {"Vzz_1e21_V_per_m2": 2.03, "asymmetry": 0.79, "isotope": "93Nb", "quadrupole_coupling_size_MHz": 15.7, "highest_NQR_line_MHz": 2.48}, "Co": {"Vzz_1e21_V_per_m2": -1.37, "asymmetry": 0.43, "isotope": "59Co", "quadrupole_coupling_size_MHz": 13.9, "highest_NQR_line_MHz": 2.93}, "B": {"Vzz_1e21_V_per_m2": 0.4, "asymmetry": 0.48, "Vzz_axis": "along b (towards a neighbouring B)", "isotope": "11B", "quadrupole_coupling_size_MHz": 0.391, "highest_NQR_line_MHz": 0.203}}}, "ground_state": {"method": "r²SCAN", "program": "our DFT code", "energy_above_hull_meV_per_atom": 42, "magnetic_order": "antiferromagnetic"}, "repeats": [{"of": "a calculation of field gradients", "report": ["Electric field gradients at B, by VASP in r²SCAN, for the crystal at rest. Vzz is the tensor's principal value of largest size, in 10²¹ V/m², and η its asymmetry. C_Q is the size of eQVzz/h, for ¹¹B, which has spin 3/2 and Q = +40.59 mb. Every atom is held where it was in our DFT code's calculation of the field gradients.", "B: Vzz = +0.40 along b (towards a neighbouring B) and η = 0.59, so ¹¹B has C_Q = 0.390 MHz and its NQR line at 0.206 MHz.", "Vzz at other sites: Nb +2.03, Co −1.53.", "In our tests in r²SCAN, gradients of under 10²¹ V/m² differed between the two codes by 0.09 × 10²¹ or more at one site in ten.", "The number of sites follows from the structure, which the repeat holds, so it isn't checked."]}], "notes_on_the_results": {"notes": ["By Löwdin's projections, B's p orbital along the axis of Vzz holds 0.83 electrons, and the two across it 0.94 each on average. These counts move charge from anions to cations, so they compare only between sites with like neighbours, and to about 0.03 electron. In our tests an imbalance of under 0.2 electron followed the gradient poorly.", "At Nb and Co, a coarser mesh of k-points may change the gradient by up to a quarter, or by 0.04 × 10²¹ V/m² where it is small."]}, "run_times": {"this_property": ["Our DFT code, r²SCAN single point with electric field gradients, 2 runs (10 atoms, spin-polarised): 75 s (1,728 k-points) and 2.5 min (3,780 k-points) on 16 vCPUs (Intel Xeon).", "Our DFT code, r²SCAN single point (10 atoms, 960 k-points, spin-polarised): 29 s on 16 vCPUs (Intel Xeon).", "Together these used 67 vCPU-minutes."]}}